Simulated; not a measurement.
{"formula": "Sc2Ni4AlSi3", "space_group": "P-4m2", "property": "orbital make-up of the electronic states", "method": {"name": "r²SCAN, with Löwdin's projections of the states", "program": "our DFT code", "known_error": "In our tests on 61 crystals, our DFT code and VASP agreed within 0.05 eV on a centre and 1 point on a share nine times in ten, but another choice of orbitals often changes a share by 10 to 60% of itself, and typically moves a centre by 0.1 eV, or by 0.3 for an early metal's d and 0.7 for a metal's p."}, "notes": ["Our DFT code projects the states on free atoms' orbitals, made orthogonal by Löwdin's method, and our own script averages over energy, so counts and shares are approximate.", "A shell's centre is the mean energy of the middle 80% of its filled states, over all its element's atoms, and its marks are the means around their 10% and 90% points. Its count includes its share of the bonds, so a formally empty shell has one too.", "Energies are from the Fermi level, and states are counted down to −12 eV, or −17 for Sc 3d, Al 3p and Si 3p. A shell may have gaps between its marks, so its centre is a mean and needn't be a level. Weight in a distant band can pull a mark far out, and the centre too.", "Densities of states are of both spins, and are converged to about 5%, except beside narrow peaks and in dips. Those at the Fermi level are averaged over about 0.1 eV, so beside a steep edge they take in its tail.", "The rest of the states lies in shells that aren't named, such as most elements' outer s, or in no orbital, as between the atoms. Most metals' empty p shells aren't projected on, so their neighbours' counts and shares take in part of that weight.", "The d shell of Sc is wide enough to take in part of the neighbours' states, so its weight in the filled states and at the Fermi level can be too high."], "values": {"filled_shells": {"Sc 3d": {"electrons_per_atom": 1.9, "centre_eV": -2.2, "lower_mark_eV": -6.3, "upper_mark_eV": -0.3}, "Ni 3d": {"electrons_per_atom": 8.9, "centre_eV": -2.47, "lower_mark_eV": -4.0, "upper_mark_eV": -1.2}, "Al 3p": {"electrons_per_atom": 2.4, "centre_eV": -4.06, "lower_mark_eV": -9.6, "upper_mark_eV": -0.6}, "Si 3p": {"electrons_per_atom": 3.2, "centre_eV": -3.76, "lower_mark_eV": -6.2, "upper_mark_eV": -0.8}}, "states_at_the_fermi_level_per_eV_per_atom": 0.56, "mean_states_per_eV_per_atom_in_ranges_from_the_fermi_level": {"−1.5 to 0 eV": 0.61, "−0.3 to 0 eV": 0.62, "0 to 0.3 eV": 0.54, "0 to 1.5 eV": 0.41}, "shares_at_the_fermi_level_percent": {"Ni 3d": 40, "Sc 3d": 27, "Si 3p": 18, "Al 3p": 5, "the rest": 9}, "states_at_the_fermi_level_per_eV_per_atom_of_its_element": {"Sc 3d": 0.75, "Ni 3d": 0.57, "Al 3p": 0.29, "Si 3p": 0.34}}, "structure": {"cell": {"a": 3.798, "c": 9.639}, "sites": [["Sc", "2g", 0, 0.5, 0.2464], ["Ni", "1a", 0, 0, 0], ["Ni", "1b", 0.5, 0.5, 0], ["Ni", "2g", 0, 0.5, 0.6404], ["Al", "1c", 0.5, 0.5, 0.5], ["Si", "1d", 0, 0, 0.5], ["Si", "2g", 0, 0.5, 0.8689]], "relaxed_in": "r²SCAN", "starting_structure": "a calculated one from the Alexandria database"}, "ground_state": {"method": "r²SCAN", "program": "our DFT code", "energy_above_hull_meV_per_atom": 34, "magnetic_order": "none"}, "notes_on_the_results": {"notes": ["Within 1.5 eV of the Fermi level the density of states, per eV and atom and averaged over about 0.1 eV, is highest (0.75) at −0.60 eV. Within 1.5 eV of the Fermi level it is lowest (0.31) at +1.35 eV."]}, "run_times": {"this_property": ["Our DFT code, r²SCAN single point with density of states (10 atoms, 324 k-points, 2,023-point k-mesh for the density of states): 24 s on 16 vCPUs (AMD EPYC)."]}}